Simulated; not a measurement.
{"material": "amorphous Si₀.₈B₀.₂O₁.₃₈N₀.₃₅ on InAs", "family": "amorphous insulators on silicon, germanium and other cubic channels", "design": {"channel": "InAs", "host": "Si", "guest": "B", "share": 0.2, "nitrogen": 0.2}, "what": "one cell of amorphous Si₀.₈B₀.₂O₁.₃₈N₀.₃₅", "formula": "B9N15O63Si36", "method": "Quenched from the melt with the learned potential PET-MAD, which also gave the vibrations, and relaxed with its cell in r²SCAN (our DFT code). The gap with vibrations is from one snapshot, so its difference from the gap at rest is noisy. A gap is at Γ. It passes over one filled level for every 20 anions, and up to as many empty ones that are spread over fewer than ten atoms. The optical permittivity is from r²SCAN in VASP.", "check_against_measurements": {"summary": "This method failed its check, against internal photoemission from one group on 12 channels and photoemission from seven groups on silicon. Between channels, a change in the insulator's conduction edge over the channel's valence edge was 0.68 eV off (root mean square), where 0.5 was allowed and predicting no change gives 0.70. A change of insulator was 0.69 eV off for electrons, against 0.64, and 0.87 for holes, against 0.92. Without silica, both were about twice as far off as predicting no change. Against internal photoemission, the conduction edges of insulators other than silica lay 0.5 eV too low on silicon, on average, and 0.5 eV too high on germanium. Barriers for holes were 0.7 eV too high on average, and Al₂O₃'s and HfO₂'s on silicon 0.9 to 2.3 eV too high. Nine of the alloy channels weren't compared, SiGe among them. The channel's gap, which the barrier for electrons subtracts, is unchecked, as are the density, the permittivity and the bonds.", "properties": {}}, "caveats": ["By our own rule, a cell is partly crystallised if its cations' strongest Bragg peak is over half a perfect crystal's. Glassy ones have 0.15 to 0.4 of it, and some lie between.", "The hybrid's gaps of these glasses can miss those of real films by about 2 eV either way. Silica's is 9.9 eV against a measured 8.9 (Afanas'ev and Stesmans, 2000)."], "quench_ps": 13.8, "partly_crystallised": false, "density_g_cm3": 2.417, "optical_permittivity_zz": 2.498, "gap_ev": {"r2scan": 5.059, "hse06": 6.093, "dielectric_dependent_pbe0": 8.311, "dielectric_dependent_pbe0_with_vibrations": 7.958}, "cations": {"B": {"anions_around": 3.111, "median_bond_angstrom": 1.387}, "Si": {"anions_around": 3.972, "median_bond_angstrom": 1.63}}, "largest_force_left_ev_angstrom": 0.048, "structure_from_learned_potential": {"lattice_angstrom": [[11.709, 0.0, 0.0], [0.0, 11.709, 0.0], [0.0, 0.0, 11.709]], "sites_fractional": [["O", 0.4915, 0.0704, 0.5908], ["O", 0.099, 0.1435, 0.5979], ["O", 0.0389, 0.4779, 0.0719], ["Si", 0.6251, 0.5347, 0.6572], ["Si", 0.7473, 0.7139, 0.5159], ["Si", 0.0075, 0.8869, 0.3968], ["B", 0.8132, 0.5118, 0.9239], ["O", 0.9619, 0.3876, 0.6585], ["N", 0.4895, 0.0644, 0.883], ["O", 0.173, 0.2483, 0.3568], ["Si", 0.5742, 0.5715, 0.2393], ["Si", 0.7996, 0.8423, 0.7218], ["Si", 0.8998, 0.72, 0.3184], ["Si", 0.3259, 0.4056, 0.0914], ["O", 0.9276, 0.0375, 0.9619], ["O", 0.5055, 0.6226, 0.1296], ["B", 0.6069, 0.7217, 0.7976], ["O", 0.4961, 0.0754, 0.368], ["B", 0.2514, 0.4912, 0.5065], ["O", 0.2461, 0.1053, 0.9514], ["O", 0.5632, 0.9013, 0.0477], ["Si", 0.0009, 0.3502, 0.1017], ["B", 0.6615, 0.8543, 0.1069], ["O", 0.1211, 0.6039, 0.2349], ["Si", 0.1299, 0.5781, 0.0985], ["Si", 0.5026, 0.9173, 0.9273], ["Si", 0.0367, 0.2833, 0.3687], ["O", 0.8025, 0.3043, 0.8068], ["O", 0.6303, 0.2604, 0.9095], ["O", 0.7948, 0.0532, 0.31], ["O", 0.3393, 0.6885, 0.7643], ["O", 0.2433, 0.773, 0.3154], ["Si", 0.9986, 0.963, 0.8696], ["O", 0.5676, 0.6662, 0.3384], ["O", 0.7225, 0.7467, 0.7896], ["N", 0.6507, 0.8611, 0.2419], ["O", 0.7274, 0.9491, 0.6708], ["Si", 0.2013, 0.2069, 0.0334], ["O", 0.6503, 0.6306, 0.5625], ["N", 0.8422, 0.645, 0.4273], ["N", 0.3549, 0.4384, 0.4632], ["O", 0.175, 0.8663, 0.1146], ["Si", 0.3831, 0.451, 0.3207], ["Si", 0.7717, 0.9375, 0.2446], ["Si", 0.978, 0.1031, 0.5445], ["Si", 0.7391, 0.0829, 0.6336], ["O", 0.0805, 0.8725, 0.9351], ["Si", 0.7715, 0.6436, 0.1126], ["O", 0.0292, 0.3992, 0.4439], ["O", 0.182, 0.2735, 0.765], ["O", 0.5102, 0.2668, 0.4742], ["O", 0.3811, 0.8785, 0.6569], ["O", 0.5355, 0.4419, 0.6116], ["O", 0.4286, 0.6072, 0.9462], ["Si", 0.5846, 0.8022, 0.3538], ["O", 0.0081, 0.3128, 0.2355], ["Si", 0.0444, 0.4557, 0.5698], ["Si", 0.8536, 0.4151, 0.7386], ["Si", 0.7998, 0.0394, 0.0149], ["O", 0.9852, 0.9674, 0.5045], ["O", 0.2517, 0.5212, 0.0708], ["O", 0.285, 0.3112, 0.0014], ["N", 0.2916, 0.0739, 0.7251], ["O", 0.8622, 0.3522, 0.0871], ["O", 0.5189, 0.4548, 0.2915], ["B", 0.1225, 0.811, 0.0247], ["O", 0.3142, 0.0025, 0.4859], ["O", 0.4637, 0.857, 0.3915], ["O", 0.9999, 0.5877, 0.5627], ["N", 0.76, 0.2781, 0.3001], ["O", 0.7803, 0.1566, 0.0885], ["O", 0.0692, 0.2559, 0.0242], ["Si", 0.3677, 0.0096, 0.615], ["O", 0.9106, 0.8882, 0.7906], ["N", 0.3117, 0.3554, 0.2318], ["O", 0.8763, 0.1102, 0.6383], ["Si", 0.4451, 0.3605, 0.5488], ["Si", 0.6164, 0.132, 0.8546], ["O", 0.7041, 0.5524, 0.1939], ["O", 0.8333, 0.5898, 0.0041], ["B", 0.2346, 0.2595, 0.2558], ["O", 0.8921, 0.503, 0.8383], ["O", 0.6567, 0.149, 0.7228], ["N", 0.0203, 0.7411, 0.4082], ["O", 0.6778, 0.818, 0.4573], ["O", 0.3168, 0.9728, 0.2624], ["Si", 0.2224, 0.638, 0.3239], ["B", 0.4652, 0.5585, 0.0434], ["O", 0.6897, 0.7417, 0.0672], ["Si", 0.3975, 0.977, 0.3751], ["B", 0.9587, 0.6571, 0.4809], ["Si", 0.794, 0.2641, 0.1687], ["Si", 0.3409, 0.0459, 0.8642], ["N", 0.5592, 0.6061, 0.7672], ["O", 0.8361, 0.7681, 0.609], ["N", 0.9407, 0.1859, 0.4291], ["Si", 0.1593, 0.1385, 0.7242], ["Si", 0.3907, 0.8163, 0.7804], ["O", 0.8831, 0.6842, 0.1894], ["N", 0.1876, 0.448, 0.6058], ["Si", 0.5512, 0.1352, 0.4817], ["N", 0.6987, 0.1303, 0.4981], ["N", 0.3526, 0.9026, 0.8942], ["O", 0.8816, 0.8647, 0.3165], ["O", 0.2144, 0.1808, 0.1699], ["O", 0.201, 0.5813, 0.4492], ["B", 0.7161, 0.3343, 0.8819], ["Si", 0.2096, 0.8875, 0.2456], ["O", 0.747, 0.4708, 0.6718], ["O", 0.4548, 0.4415, 0.0597], ["O", 0.0719, 0.0573, 0.7973], ["Si", 0.4158, 0.5816, 0.8117], ["O", 0.111, 0.6937, 0.0252], ["O", 0.3403, 0.4659, 0.7843], ["Si", 0.2644, 0.373, 0.708], ["Si", 0.7941, 0.1696, 0.3863], ["O", 0.3648, 0.301, 0.6438], ["O", 0.0982, 0.9414, 0.3107], ["N", 0.7758, 0.9303, 0.1019], ["O", 0.7162, 0.4426, 0.928], ["O", 0.7101, 0.0448, 0.91], ["O", 0.3386, 0.5768, 0.2826], ["N", 0.5309, 0.8125, 0.8262]]}, "structure_after_r2scan": {"lattice_angstrom": [[11.557, -0.059, 0.043], [-0.059, 11.722, 0.078], [0.043, 0.078, 11.798]], "sites_fractional": [["O", 0.4897, 0.0681, 0.5894], ["O", 0.1002, 0.145, 0.5959], ["O", 0.0376, 0.4813, 0.0688], ["Si", 0.6248, 0.5372, 0.6599], ["Si", 0.7476, 0.7166, 0.5165], ["Si", 0.0096, 0.8879, 0.394], ["B", 0.813, 0.5081, 0.9281], ["O", 0.9631, 0.3895, 0.6611], ["N", 0.4865, 0.0606, 0.8802], ["O", 0.1754, 0.243, 0.3574], ["Si", 0.574, 0.5735, 0.2418], ["Si", 0.7988, 0.8429, 0.721], ["Si", 0.8996, 0.7219, 0.318], ["Si", 0.3311, 0.4025, 0.0933], ["O", 0.9261, 0.0422, 0.9612], ["O", 0.506, 0.6246, 0.1315], ["B", 0.6047, 0.7209, 0.799], ["O", 0.4943, 0.0782, 0.3686], ["B", 0.2539, 0.4933, 0.5069], ["O", 0.2445, 0.1044, 0.9518], ["O", 0.5597, 0.899, 0.0467], ["Si", 0.0043, 0.3527, 0.1043], ["B", 0.6599, 0.8549, 0.1065], ["O", 0.1216, 0.6013, 0.2336], ["Si", 0.1328, 0.578, 0.0979], ["Si", 0.4991, 0.9142, 0.9267], ["Si", 0.0403, 0.2856, 0.3692], ["O", 0.8005, 0.3045, 0.8062], ["O", 0.6234, 0.2582, 0.9034], ["O", 0.7979, 0.0536, 0.3062], ["O", 0.3343, 0.6851, 0.7681], ["O", 0.2462, 0.7711, 0.3084], ["Si", 0.9959, 0.9652, 0.8712], ["O", 0.5651, 0.6668, 0.3402], ["O", 0.7217, 0.7469, 0.7901], ["N", 0.6493, 0.8611, 0.2412], ["O", 0.724, 0.9476, 0.6689], ["Si", 0.2044, 0.2049, 0.0359], ["O", 0.6478, 0.6361, 0.567], ["N", 0.8407, 0.647, 0.428], ["N", 0.3564, 0.438, 0.4638], ["O", 0.1786, 0.8704, 0.1114], ["Si", 0.3839, 0.448, 0.3217], ["Si", 0.7717, 0.9391, 0.2416], ["Si", 0.9792, 0.1034, 0.5403], ["Si", 0.738, 0.0813, 0.6303], ["O", 0.0762, 0.8738, 0.9376], ["Si", 0.7734, 0.6454, 0.1135], ["O", 0.0349, 0.3981, 0.4475], ["O", 0.1795, 0.2733, 0.765], ["O", 0.5117, 0.2674, 0.4766], ["O", 0.377, 0.8765, 0.6596], ["O", 0.5379, 0.4423, 0.6121], ["O", 0.4273, 0.6069, 0.9493], ["Si", 0.5838, 0.8026, 0.3548], ["O", 0.0164, 0.3247, 0.2384], ["Si", 0.0464, 0.4572, 0.5708], ["Si", 0.8546, 0.4172, 0.7416], ["Si", 0.7953, 0.0426, 0.0112], ["O", 0.9879, 0.9687, 0.4996], ["O", 0.2536, 0.5159, 0.0723], ["O", 0.2937, 0.3071, 0.0046], ["N", 0.289, 0.0725, 0.7244], ["O", 0.8648, 0.3473, 0.0876], ["O", 0.5216, 0.4545, 0.2935], ["B", 0.1255, 0.8133, 0.0242], ["O", 0.3105, 0.9993, 0.4868], ["O", 0.4632, 0.8579, 0.3954], ["O", 0.9992, 0.5876, 0.5606], ["N", 0.7557, 0.2754, 0.2958], ["O", 0.7661, 0.1589, 0.0814], ["O", 0.073, 0.2581, 0.029], ["Si", 0.3642, 0.0071, 0.6153], ["O", 0.9082, 0.8907, 0.7918], ["N", 0.3151, 0.3517, 0.2329], ["O", 0.8769, 0.1082, 0.6348], ["Si", 0.4468, 0.3612, 0.5498], ["Si", 0.6135, 0.1301, 0.8494], ["O", 0.7056, 0.5553, 0.1976], ["O", 0.8313, 0.5871, 0.0065], ["B", 0.237, 0.2552, 0.2562], ["O", 0.8938, 0.5006, 0.8434], ["O", 0.6558, 0.1482, 0.7184], ["N", 0.0216, 0.7429, 0.4065], ["O", 0.6795, 0.8198, 0.4552], ["O", 0.321, 0.9729, 0.262], ["Si", 0.2235, 0.6364, 0.3215], ["B", 0.4674, 0.5601, 0.0458], ["O", 0.6925, 0.7438, 0.0677], ["Si", 0.3965, 0.9771, 0.3771], ["B", 0.9594, 0.6574, 0.4793], ["Si", 0.7873, 0.2615, 0.1648], ["Si", 0.3368, 0.0433, 0.8631], ["N", 0.5577, 0.6049, 0.7699], ["O", 0.8372, 0.7708, 0.6089], ["N", 0.9413, 0.1869, 0.4259], ["Si", 0.1575, 0.1397, 0.7223], ["Si", 0.3854, 0.8135, 0.7827], ["O", 0.8858, 0.686, 0.1899], ["N", 0.1904, 0.4522, 0.6081], ["Si", 0.5503, 0.1356, 0.4814], ["N", 0.6988, 0.1276, 0.4951], ["N", 0.3467, 0.8998, 0.894], ["O", 0.8831, 0.8662, 0.3124], ["O", 0.2172, 0.1769, 0.1713], ["O", 0.2032, 0.5826, 0.4481], ["B", 0.7125, 0.3322, 0.8808], ["Si", 0.2128, 0.8875, 0.2417], ["O", 0.7496, 0.4775, 0.6757], ["O", 0.4611, 0.4428, 0.0628], ["O", 0.0697, 0.0588, 0.797], ["Si", 0.4135, 0.5804, 0.8162], ["O", 0.1197, 0.6954, 0.0258], ["O", 0.3392, 0.4632, 0.7899], ["Si", 0.2643, 0.374, 0.7099], ["Si", 0.7941, 0.169, 0.3825], ["O", 0.365, 0.3024, 0.646], ["O", 0.1005, 0.9417, 0.3056], ["N", 0.774, 0.9339, 0.1002], ["O", 0.7151, 0.4372, 0.9323], ["O", 0.7086, 0.0442, 0.9047], ["O", 0.3395, 0.5731, 0.2811], ["N", 0.527, 0.8094, 0.8281]]}, "run_times": ["r²SCAN and HSE06 on the channel's crystal in our DFT code (8 atoms): 52 s on 16 vCPUs (AMD EPYC).", "melt, quench and vibrations of the glass with PET-MAD, 6 runs (123 atoms): 1,423 to 1,888 s each on 4 vCPUs (AMD EPYC, Intel Xeon).", "r²SCAN relaxation of the glass in our DFT code, 6 runs (123 atoms): 105 to 310 s each on 16 vCPUs (AMD EPYC, Intel Xeon).", "levels of the glass in our DFT code, once with HSE06 and twice with dielectric-dependent PBE0, 6 runs (123 atoms): 286 to 684 s each on 16 vCPUs (AMD EPYC, Intel Xeon).", "melt and quench of the insulator on the channel with PET-MAD, 10 runs (279 atoms): 1,120 to 1,779 s each on 16 vCPUs (AMD EPYC).", "r²SCAN relaxation of the stack in our DFT code, 10 runs (279 atoms): 307 to 1,328 s each on 16 vCPUs (AMD EPYC, Intel Xeon)."]}